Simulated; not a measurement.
{"formula": "Ba2Pt6GaSi", "space_group": "R-3m", "property": "plasma frequency and Fermi velocity", "method": {"name": "r²SCAN", "program": "The DFT code and BoltzTraP2 26.3.1", "known_error": "In our tests on 28 metals, its plasma frequencies missed the measured ones by 13% in the median and were mostly too high, most of all in the magnets Fe and FeSn, at 1.7 and 2.6 times the measured."}, "notes": ["BoltzTraP2 interpolated the bands from 781 irreducible k-points. The sums over the Fermi surface are at 300 K, without spin–orbit coupling. The plasma frequency is Drude's, unscreened. All electrons are taken to have one mean free path λ, which isn't calculated. Correlations that make electrons heavier are left out."], "structure": {"cell": {"a": 6.633, "c": 16.818}, "sites": [["Ba", "6c", 0, 0, 0.2919], ["Pt", "18h", 0.1361, 0.8639, 0.12], ["Ga", "3a", 0, 0, 0], ["Si", "3b", 0, 0, 0.5]], "relaxed_in": "r²SCAN", "starting_structure": "a calculated one from the Alexandria database"}, "values": {"plasma_frequency_eV": 3.31, "rms_fermi_velocity_1e5_m_per_s": 4.21, "resistivity_times_mean_free_path_1e-16_ohm_m2": 23.2, "lowest_plasma_frequency_eV": 1.72, "highest_plasma_frequency_eV": 3.86, "resistivity_times_mean_free_path_along_best_axis_1e-16_ohm_m2": 17.7, "resistivity_times_mean_free_path_along_worst_axis_1e-16_ohm_m2": 61.6}, "ground_state": {"method": "r²SCAN", "program": "dft", "energy_above_hull_meV_per_atom": 32, "magnetic_order": "none"}, "notes_on_the_results": {"notes": ["The plasma frequency is 3.86 eV in the ab plane and 1.72 along c, with a root mean square of 3.31. On their own k-mesh, these sums have 0.50 states per eV and atom at the Fermi level.", "The resistivity times λ is 17.7 × 10⁻¹⁶ Ω m² in the ab plane and 61.6 along c, with a harmonic mean of 23.2."]}, "run_times": {"this_property": ["r²SCAN single point with band energies (10 atoms, 6×6×6 k-mesh, bands at 44 k-points): 23 s on 4 vCPUs (AMD EPYC).", "r²SCAN single point with band energies, 6 runs (10 atoms, 6×6×6 k-mesh): from 12 s (bands at 111 k-points) to 25 s (bands at 781 k-points) on 16 vCPUs (AMD EPYC), summing to 2.0 min.", "BoltzTraP2, band interpolation and Boltzmann transport, 4 runs (10 atoms, 4 bands): from 3 s (44 irreducible k-points) to 6 s (781 irreducible k-points) on 4 vCPUs (Intel Xeon), summing to 16 s.", "Together these used 35 vCPU-minutes."]}}